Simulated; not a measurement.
{"material": "amorphous SiO₂/largely crystalline HfO₂ with an oxide layer of 75% Ga and 25% Be", "family": "dipole layers between amorphous silica and largely crystalline hafnia", "design": {"dopant": "Be", "codopant": "Ga", "share": 75}, "added_cations_1e14_per_cm2": {"Be": 1.81, "Ga": 5.44}, "method": "Learned potentials made this structure. NEP89 quenched the two films, and PET-MAD relaxed them, and then, with every mass set to 25 u, melted the middle of the stack at 5000 K, held it at 3200 K for 4.5 ps, cooled it to 1400 K in 9 ps and then to 100 K, and relaxed it. r²SCAN at 500 eV (PAW, Γ point, dipole correction) then relaxed it for up to 12 steps, towards 0.12 eV/Å. Atoms tagged 0 stayed where the potentials put them, and those tagged 2 moved as one body. The undoped stacks' and crystalline oxides' values were calculated beforehand in the DFT code, with the same PAW files. A threshold shift is the vacuum step of a blank, which is the same stack with a layer of HfO₂, less this stack's.", "check_against_measurements": "This method missed its check: for six elements, differences between mean shifts were 0.32 V off, where 0.25 was allowed and predicting no change gives 0.44. That supports a large change's direction, and not its size. The other quantities are unchecked. No measured shift was compared for Be. No measured shift was compared for Ga.", "limits": "There is no silicon channel, gate metal or fixed charge, and the layer was put at the interface by hand. The potentials have no explicit long-range electrostatics. PET-MAD's energies favour large dipoles more than r²SCAN's do, so it probably exaggerates differences between layers. The slab's free faces can set its gap. The melt's height is fixed by an assumed volume for each oxide, which the added thickness mostly repeats.", "note": "This is one small glass. Its step scatters from glass to glass by 0.6 to 1.2 V, depending on the layer, so only the mean of many is a prediction. A state's shares are as the DFT code divides it among the atoms, and another division would give other shares.", "zero_of_the_shifts": "The blank only adds HfO₂ to HfO₂, which should shift nothing, yet its vacuum step lies 0.26 ± 0.05 V from that of the stack with no layer, for an unknown cause. So the zero of these shifts is unsure by about that much, and those from the blank were mostly more negative than the measured ones.", "threshold_shift_of_all_cells_V": {"mean": 0.163, "standard_error": 0.08, "cells": 128, "mean_from_the_stack_with_no_layer": 0.428}, "r2SCAN": {"vacuum_step_hafnia_less_silica_eV": -1.805, "slab_gap_eV": 3.971, "highest_filled_state_shares": {"O": 0.94, "Si": 0.02, "Hf": 0.02, "Ga": 0.02, "Be": 0.0}, "lowest_empty_state_shares": {"O": 0.47, "Si": 0.01, "Hf": 0.26, "Ga": 0.26, "Be": 0.0}, "threshold_shift_V": -0.049, "largest_force_left_eV_per_angstrom": 0.066, "dopants": {"Be": {"effective_coordination_number": 2.78, "oxygen_bond_angstrom": 1.522, "share_of_its_oxygens_on_Si": 0.83, "share_of_its_oxygens_on_Hf": 0.0}, "Ga": {"effective_coordination_number": 4.28, "oxygen_bond_angstrom": 1.898, "share_of_its_oxygens_on_Si": 0.29, "share_of_its_oxygens_on_Hf": 0.75}}, "Si_O_Si_bridges": 40, "oxygens_on_one_Si": 16, "O_O_bonds": 0}, "structure_from_the_learned_potentials": {"cell_angstrom": [10.5, 10.5, 28.0], "elements": "O O O O O O O O O O Si O O Si O Si O Si Si Si O O Si O Si Si O O O O O O O O O Si Si Si Si O O O O Si Si Si Si O O O O O O Si O Si Si Si O Si Si O O O Si O O O O O O O Hf O O Hf O O O Hf Hf O Hf O Hf Hf Hf Hf O Hf O O Hf O O O Hf Hf Hf O O O O O O O O O O O O Hf Hf O Hf Hf O O O Hf O O Hf O O O O O Hf O O O O O O Hf O O Hf O O O O Hf Ga O Ga O O Be O Ga O Ga O O O O Be O Ga O Ga", "tags": "0000001010011001100101110011100000010111111100110101001010111010101111111112112222111122112121221122222111122212112212111111212121221221221122221111111111111111111", "positions_angstrom": [[5.554, 1.892, 6.078], [6.562, 4.452, 5.57], [10.26, 9.547, 7.516], [0.335, 1.472, 8.634], [4.855, 10.169, 7.443], [3.696, 0.195, 5.102], [9.702, 3.467, 12.014], [0.95, 10.071, 5.189], [10.491, 8.102, 11.806], [6.982, 8.707, 7.544], [5.445, 3.518, 6.372], [5.1, 1.337, 14.88], [4.893, 1.165, 11.104], [2.313, 3.588, 6.006], [0.058, 5.784, 7.781], [4.718, 6.603, 9.679], [4.747, 7.216, 11.182], [0.138, 5.9, 6.167], [1.889, 1.726, 8.238], [3.84, 8.133, 12.167], [4.656, 7.613, 8.348], [1.153, 7.221, 9.613], [1.132, 8.439, 10.677], [8.073, 3.982, 9.601], [2.177, 0.62, 5.562], [10.296, 10.442, 8.844], [6.588, 5.164, 16.674], [2.456, 1.592, 12.193], [7.809, 2.026, 11.136], [8.821, 9.131, 5.485], [3.919, 3.954, 5.914], [5.776, 3.847, 7.962], [0.394, 7.495, 5.817], [2.238, 0.575, 7.17], [6.264, 9.827, 5.302], [5.601, 10.225, 11.254], [7.304, 8.705, 5.93], [3.421, 1.843, 10.956], [0.356, 5.834, 9.369], [10.146, 5.92, 13.306], [8.866, 0.045, 9.622], [6.08, 5.738, 9.698], [2.544, 8.645, 11.366], [2.601, 4.663, 10.622], [7.601, 5.665, 6.012], [6.919, 4.729, 8.766], [8.434, 0.53, 11.123], [4.78, 9.425, 12.402], [7.612, 5.646, 7.635], [3.386, 5.713, 9.67], [9.173, 5.46, 5.566], [9.643, 0.501, 12.192], [2.057, 3.175, 7.553], [10.387, 9.056, 5.973], [0.82, 9.775, 9.883], [5.102, 0.3, 5.958], [5.761, 5.705, 15.41], [5.566, 8.991, 8.308], [1.187, 4.509, 9.793], [3.822, 0.621, 15.565], [8.237, 3.574, 11.184], [7.103, 7.134, 5.475], [4.988, 7.125, 15.704], [1.957, 2.213, 5.14], [9.605, 6.774, 11.964], [1.336, 4.87, 5.656], [5.632, 9.485, 9.815], [8.062, 7.117, 12.391], [3.626, 3.44, 10.751], [9.661, 5.958, 10.547], [2.808, 1.416, 9.512], [7.161, 10.19, 11.648], [3.072, 6.316, 15.09], [10.039, 7.098, 17.412], [8.352, 6.997, 19.239], [1.329, 7.213, 21.366], [4.48, 4.842, 14.946], [8.235, 4.524, 18.702], [8.329, 5.848, 22.842], [10.08, 4.548, 22.47], [4.832, 1.964, 21.369], [4.832, 5.845, 22.838], [10.001, 5.623, 18.774], [1.112, 4.385, 18.581], [1.077, 3.525, 16.694], [8.448, 8.48, 17.617], [6.578, 9.797, 22.468], [6.582, 4.552, 22.469], [2.672, 9.137, 18.114], [6.672, 0.494, 18.732], [6.578, 8.324, 21.076], [1.314, 6.921, 19.208], [1.328, 1.962, 21.37], [8.738, 7.697, 15.423], [1.328, 8.653, 22.891], [8.327, 0.595, 22.845], [4.549, 8.235, 17.402], [10.028, 0.641, 18.74], [10.077, 9.799, 22.469], [3.08, 3.074, 21.084], [10.08, 3.074, 21.082], [8.326, 8.654, 22.888], [4.833, 3.404, 22.895], [0.714, 2.663, 13.969], [1.465, 4.932, 15.072], [4.712, 6.928, 19.2], [7.453, 10.256, 16.919], [4.826, 0.595, 22.84], [10.08, 8.324, 21.079], [3.079, 8.325, 21.078], [1.34, 7.568, 15.69], [8.329, 7.212, 21.363], [3.078, 5.398, 18.752], [9.973, 2.21, 17.301], [4.828, 7.213, 21.364], [3.08, 4.548, 22.471], [1.403, 1.324, 19.153], [1.33, 5.844, 22.839], [4.855, 1.762, 19.267], [6.541, 5.879, 18.648], [10.419, 9.555, 17.631], [3.047, 3.822, 17.273], [6.935, 0.703, 15.195], [4.202, 9.6, 15.949], [8.33, 3.405, 22.895], [8.312, 1.808, 19.23], [10.077, 5.796, 20.883], [5.066, 9.783, 18.696], [8.33, 1.962, 21.37], [4.972, 4.473, 18.756], [1.329, 3.402, 22.898], [3.072, 0.546, 20.884], [6.572, 2.218, 17.251], [3.079, 5.797, 20.884], [10.075, 0.546, 20.885], [3.25, 0.392, 18.814], [4.829, 8.653, 22.892], [6.576, 0.547, 20.884], [10.291, 6.384, 15.431], [2.428, 0.944, 14.863], [1.326, 0.594, 22.843], [6.581, 5.796, 20.881], [6.582, 3.075, 21.081], [3.078, 9.8, 22.469], [1.227, 8.123, 17.601], [3.698, 1.37, 17.074], [0.715, 4.305, 13.02], [6.71, 6.165, 14.139], [6.579, 7.7, 17.613], [7.172, 5.78, 12.71], [8.317, 1.895, 14.525], [8.259, 3.002, 17.701], [9.959, 4.754, 16.624], [9.605, 1.952, 13.276], [2.097, 5.052, 12.125], [3.377, 7.37, 13.486], [7.288, 4.481, 12.074], [6.945, 9.552, 14.233], [1.985, 1.653, 13.606], [8.322, 9.781, 19.164], [4.749, 2.94, 17.687], [3.08, 6.64, 17.199], [7.521, 7.917, 14.082]]}, "structure_after_r2SCAN": {"cell_angstrom": [10.5, 10.5, 28.0], "elements": "O O O O O O O O O O Si O O Si O Si O Si Si Si O O Si O Si Si O O O O O O O O O Si Si Si Si O O O O Si Si Si Si O O O O O O Si O Si Si Si O Si Si O O O Si O O O O O O O Hf O O Hf O O O Hf Hf O Hf O Hf Hf Hf Hf O Hf O O Hf O O O Hf Hf Hf O O O O O O O O O O O O Hf Hf O Hf Hf O O O Hf O O Hf O O O O O Hf O O O O O O Hf O O Hf O O O O Hf Ga O Ga O O Be O Ga O Ga O O O O Be O Ga O Ga", "tags": "0000001010011001100101110011100000010111111100110101001010111010101111111112112222111122112121221122222111122212112212111111212121221221221122221111111111111111111", "positions_angstrom": [[5.554, 1.892, 6.078], [6.562, 4.452, 5.57], [10.26, 9.547, 7.516], [0.335, 1.472, 8.634], [4.855, 10.169, 7.443], [3.696, 0.195, 5.102], [9.809, 3.491, 11.92], [0.95, 10.071, 5.189], [10.676, 8.092, 11.782], [6.982, 8.707, 7.544], [5.445, 3.518, 6.372], [5.187, 1.461, 14.667], [4.945, 1.205, 11.056], [2.313, 3.588, 6.006], [0.058, 5.784, 7.781], [4.768, 6.621, 9.678], [4.846, 7.229, 11.184], [0.138, 5.9, 6.167], [1.889, 1.726, 8.238], [3.915, 8.196, 12.092], [4.656, 7.613, 8.348], [1.241, 7.236, 9.542], [1.246, 8.455, 10.598], [8.102, 3.978, 9.56], [2.177, 0.62, 5.562], [10.296, 10.442, 8.844], [6.726, 5.275, 16.466], [2.503, 1.624, 12.15], [7.867, 2.073, 11.158], [8.821, 9.131, 5.485], [3.919, 3.954, 5.914], [5.776, 3.847, 7.962], [0.394, 7.495, 5.817], [2.238, 0.575, 7.17], [6.264, 9.827, 5.302], [5.647, 10.27, 11.221], [7.304, 8.705, 5.93], [3.472, 1.877, 10.918], [0.431, 5.853, 9.333], [10.174, 5.937, 13.21], [8.866, 0.062, 9.604], [6.12, 5.744, 9.714], [2.696, 8.714, 11.184], [2.668, 4.685, 10.597], [7.601, 5.665, 6.012], [6.919, 4.729, 8.766], [8.476, 0.57, 11.101], [4.851, 9.472, 12.388], [7.612, 5.646, 7.635], [3.439, 5.744, 9.663], [9.173, 5.46, 5.566], [9.699, 0.517, 12.153], [2.057, 3.175, 7.553], [10.387, 9.056, 5.973], [0.838, 9.791, 9.864], [5.102, 0.3, 5.958], [5.876, 5.808, 15.21], [5.566, 8.991, 8.308], [1.255, 4.527, 9.776], [3.952, 0.726, 15.4], [8.318, 3.618, 11.142], [7.103, 7.134, 5.475], [5.084, 7.207, 15.532], [1.957, 2.213, 5.14], [9.702, 6.823, 11.874], [1.336, 4.87, 5.656], [5.651, 9.493, 9.808], [8.168, 7.25, 12.23], [3.697, 3.47, 10.726], [9.728, 5.992, 10.479], [2.83, 1.44, 9.498], [7.204, 10.23, 11.603], [3.165, 6.346, 14.947], [10.156, 7.172, 17.252], [8.487, 7.081, 19.055], [1.482, 7.292, 21.172], [4.613, 4.918, 14.747], [8.353, 4.602, 18.513], [8.482, 5.927, 22.648], [10.232, 4.627, 22.277], [4.984, 2.043, 21.175], [4.984, 5.924, 22.644], [10.121, 5.691, 18.592], [1.254, 4.488, 18.39], [1.202, 3.585, 16.511], [8.58, 8.573, 17.442], [6.73, 9.876, 22.274], [6.735, 4.631, 22.275], [2.802, 9.233, 17.917], [6.81, 0.589, 18.549], [6.73, 8.404, 20.882], [1.455, 7.018, 19.022], [1.481, 2.042, 21.176], [8.85, 7.789, 15.262], [1.481, 8.732, 22.697], [8.48, 0.674, 22.651], [4.682, 8.332, 17.218], [10.169, 0.718, 18.546], [10.23, 9.878, 22.275], [3.233, 3.153, 20.89], [10.232, 3.154, 20.889], [8.479, 8.733, 22.694], [4.985, 3.484, 22.701], [0.788, 2.716, 13.916], [1.556, 4.989, 14.93], [4.851, 7.016, 19.013], [7.592, 10.363, 16.76], [4.978, 0.674, 22.647], [10.232, 8.403, 20.885], [3.232, 8.405, 20.885], [1.44, 7.62, 15.536], [8.481, 7.292, 21.17], [3.206, 5.485, 18.566], [10.112, 2.284, 17.115], [4.981, 7.292, 21.17], [3.233, 4.627, 22.277], [1.546, 1.405, 18.95], [1.483, 5.923, 22.645], [5.007, 1.864, 19.086], [6.677, 5.973, 18.446], [10.559, 9.631, 17.45], [3.179, 3.905, 17.079], [7.022, 0.849, 15.069], [4.368, 9.714, 15.774], [8.483, 3.484, 22.701], [8.458, 1.908, 19.034], [10.229, 5.875, 20.689], [5.206, 9.875, 18.52], [8.482, 2.041, 21.176], [5.111, 4.572, 18.546], [1.481, 3.481, 22.704], [3.224, 0.626, 20.69], [6.707, 2.314, 17.05], [3.232, 5.876, 20.69], [10.228, 0.625, 20.691], [3.398, 0.471, 18.629], [4.981, 8.732, 22.698], [6.729, 0.626, 20.69], [10.373, 6.458, 15.288], [2.503, 1.043, 14.816], [1.479, 0.673, 22.649], [6.734, 5.876, 20.687], [6.735, 3.154, 20.887], [3.23, 9.879, 22.275], [1.361, 8.199, 17.418], [3.887, 1.459, 16.914], [0.777, 4.347, 12.944], [6.79, 6.327, 13.947], [6.711, 7.799, 17.435], [7.257, 5.925, 12.536], [8.422, 2.038, 14.447], [8.403, 3.093, 17.49], [10.061, 4.812, 16.474], [9.695, 1.999, 13.188], [2.176, 5.1, 12.095], [3.359, 7.465, 13.386], [7.427, 4.573, 12.033], [7.108, 9.698, 14.124], [2.035, 1.714, 13.554], [8.463, 9.875, 18.987], [4.889, 3.038, 17.498], [3.207, 6.728, 17.029], [7.636, 8.054, 13.924]]}, "run_times": ["melt and quench of 2 cells with the learned potential PET-MAD, 64 runs (163 atoms): 2,956 to 6,486 s each on 4 vCPUs (AMD EPYC).", "r²SCAN relaxation, 128 runs (163 atoms): 114 to 1,093 s each on 16 vCPUs (AMD EPYC, Intel Xeon).", "HSE06 single point, 4 runs (163 atoms): 380 to 1,127 s each on 16 vCPUs (AMD EPYC, Intel Xeon)."]}